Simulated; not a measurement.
{"formula": "Hf2Ru3Ir3", "space_group": "Pmmm", "property": "electric field gradients and quadrupole couplings", "method": {"name": "r²SCAN", "program": "dft", "known_error": "These runs use's own PAW data, which differ from the ground state's."}, "notes": ["The gradients are for atoms at rest. Vzz is the tensor's principal value of largest size. A coupling is the size of eQVzz/h, for the isotope's tabulated quadrupole moment Q (Stone, IAEA, INDC(NDS)-0833, 2021). A site's number counts its element's sites in the structure's order.", "Spin–orbit coupling is left out, which can move the gradients at and beside Hf and Ir. In our tests it moved some heavy elements' by next to nothing, and Bi's in Bi₂Se₃ by over half."], "caution": "Some of these results are doubtful; see the notes after them.", "values": {"sites": {"Hf": {"Vzz_1e21_V_per_m2": 2.46, "asymmetry": 0.74, "isotope": "177Hf", "quadrupole_coupling_size_MHz": 200, "highest_NQR_line_MHz": 40.4}, "Ru1": {"Vzz_1e21_V_per_m2": 3.13, "asymmetry": 0.58, "isotope": "101Ru", "quadrupole_coupling_size_MHz": 34.8, "highest_NQR_line_MHz": 9.86}, "Ru2": {"Vzz_1e21_V_per_m2": -2.79, "asymmetry": 0.67, "isotope": "101Ru", "quadrupole_coupling_size_MHz": 31.1, "highest_NQR_line_MHz": 8.69}, "Ru3": {"Vzz_1e21_V_per_m2": null}, "Ir1": {"Vzz_1e21_V_per_m2": -5.02, "asymmetry": 0.43, "Vzz_axis": "along b", "isotope": "191Ir", "quadrupole_coupling_size_MHz": 99.0, "highest_NQR_line_MHz": 51.0}, "Ir2": {"Vzz_1e21_V_per_m2": -7.81, "asymmetry": 0.49, "Vzz_axis": "along c", "isotope": "191Ir", "quadrupole_coupling_size_MHz": 154, "highest_NQR_line_MHz": 80.1}}}, "structure": {"cell": {"a": 3.925, "b": 3.926, "c": 7.899}, "sites": [["Hf", "2q", 0, 0, 0.2505], ["Ru", "1b", 0.5, 0, 0], ["Ru", "1e", 0, 0.5, 0], ["Ru", "1g", 0, 0.5, 0.5], ["Ir", "1d", 0.5, 0, 0.5], ["Ir", "2t", 0.5, 0.5, 0.2497]], "relaxed_in": "r²SCAN", "starting_structure": "a calculated one from the Alexandria database"}, "ground_state": {"method": "r²SCAN", "program": "dft", "energy_above_hull_meV_per_atom": 103, "magnetic_order": "none"}, "notes_on_the_results": {"notes": ["In 10²¹ V/m², Vzz comes out as −0.62 (asymmetry 0.29) at Ru3. That isn't given as a value, since it changes much with the k-points.", "By Löwdin's projections in the DFT code, Ir1's d orbitals hold 7.92 electrons, and dxy + dx²−y² − (dxz + dyz)/2 − dz² is +0.11, with z along the axis of Vzz; Ir2's d orbitals hold 7.91 electrons, and dxy + dx²−y² − (dxz + dyz)/2 − dz² is +0.09, with z along the axis of Vzz. These counts move charge from anions to cations, so they compare only between sites with like neighbours, and to about 0.03 electron. A positive imbalance makes Vzz more positive, but uneven p orbitals, which aren't counted, often outweigh it.", "The gradient at Ir1 and Ir2 is less sure than the known error says.", "At Hf, Ru1 and Ru2, a coarser mesh of k-points may change the gradient by up to a quarter, or by 0.04 × 10²¹ V/m² where it is small."]}, "run_times": {"this_property": ["r²SCAN single point with electric field gradients (8 atoms, 3,150 k-points): 1.9 min on 4 vCPUs (Intel Xeon).", "r²SCAN single point with electric field gradients on a coarser k-mesh as a check (8 atoms, 1,408 k-points): 56 s on 4 vCPUs (Intel Xeon).", "r²SCAN single point (8 atoms, 770 k-points): 28 s on 4 vCPUs (AMD EPYC).", "Together these used 13 vCPU-minutes."]}}